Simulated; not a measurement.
{"formula": "BiZn2O2(PO4)", "space_group": "Pnma", "property": "phonon spectrum", "method": {"name": "harmonic phonons by finite displacements in r²SCAN", "program": "The DFT code for the forces and phonopy 4.13 for the interpolation, with our own scripts for the force constants and sums", "known_error": "In our tests of r²SCAN on insulators without moments, the highest optical frequency at Γ, without any longitudinal shift, was typically 1.3% from the measured one (91 crystals) and the entropy at 298 K 1.2% (62), with nine in ten within about 6 and 4%, but one soft polar mode was 30% too low."}, "notes": ["The force constants are from frozen waves at 8 distinct wavevectors, on a superlattice that is at least 10 Å across.", "The LO–TO splitting is from Born charges and ε∞ found by perturbation theory with r²SCAN.", "The sums over the modes are given whether or not the crystal survives to each temperature, and leave out anharmonicity and thermal expansion.", "An instability between the calculated wavevectors could be missed, as could a weak one to a uniform strain.", "The Debye temperature is that of a Debye spectrum with the same mean frequency, and can lie far from the usual one, which rests on the sound waves.", "The dispersion's lines are in the reciprocal axes of the conventional cell, and run from Γ up to the wave that doubles the primitive cell. A point with * is interpolated, which is least sure for the lowest branches, and can make a real mode imaginary. At ζ = 0 the longitudinal modes have their shift for that direction. Only the lowest and the highest modes are listed, and … stands for the rest.", "Wavevectors q are in the reciprocal axes of the conventional cell.", "The vibrations are calculated without spin–orbit coupling, which can shift them with such heavy atoms.", "The remaining notes are on the crystal's structure and ground state.", "With spin–orbit coupling a gap in r²SCAN is usually too narrow, so it needn't be nearer the real one than the gap without."], "caution": "The crystal's structure or ground state is in some doubt; see the notes after the results.", "structure": {"cell": {"a": 11.909, "b": 5.282, "c": 7.805}, "sites": [["Bi", "4c", 0.0994, 0.25, 0.0137], ["Zn", "4c", 0.3983, 0.25, 0.1938], ["Zn", "4c", 0.4083, 0.25, 0.7996], ["P", "4c", 0.1984, 0.25, 0.4744], ["O", "4c", 0.2449, 0.25, 0.2907], ["O", "4c", 0.293, 0.25, 0.6062], ["O", "8d", 0.0057, 0.5027, 0.8277], ["O", "8d", 0.1259, 0.0067, 0.494]], "relaxed_in": "r²SCAN", "starting_structure": "a calculated one from the Materials Project"}, "values": {"has_imaginary_modes": false, "highest_frequency_cm-1": 1128, "optical_frequencies_at_gamma_cm-1": [39, 57, 66, 71, 71, 73, 77, 78, 79, 82, 90, 91, 93, 105, 107, 111, 117, 120, 122, 130, 130, 132, 135, 136, 138, 142, 143, 145, 145, 156, 158, 159, 161, 162, 164, 171, 171, 178, 179, 188, 191, 207, 216, 218, 221, 225, 226, 228, 237, 243, 244, 254, 276, 281, 289, 295, 304, 304, 310, 312, 317, 335, 342, 365, 369, 379, 380, 381, 389, 397, 402, 408, 425, 432, 440, 448, 452, 458, 463, 469, 472, 496, 518, 524, 526, 531, 533, 539, 540, 555, 556, 557, 557, 585, 587, 610, 612, 614, 617, 618, 623, 936, 936, 953, 953, 956, 960, 962, 964, 1015, 1022, 1046, 1069, 1072, 1073, 1097, 1127], "frequencies_at_zone_boundary_cm-1": {"q = (1/2, 0, 0)": [25, 25, 39, 39, 58, 58, 65, 65, 75, 75, 77, 77, 91, 91, 98, 98, 100, 100, 114, 114, 121, 121, 127, 127, 134, 134, 139, 139, 143, 143, 153, 153, 154, 154, 154, 154, 162, 162, 173, 173, 177, 177, 203, 203, 204, 204, 220, 220, 225, 225, 242, 242, 244, 244, 274, 274, 292, 292, 294, 294, 307, 307, 314, 314, 338, 338, 367, 367, 380, 380, 385, 385, 404, 404, 413, 413, 441, 441, 449, 449, 460, 460, 471, 471, 525, 525, 525, 525, 532, 532, 550, 550, 555, 555, 559, 559, 586, 586, 611, 611, 615, 615, 622, 622, 936, 936, 953, 953, 960, 960, 962, 962, 1018, 1018, 1068, 1068, 1072, 1072, 1128, 1128], "q = (0, 0, 1/2)": [30, 30, 54, 54, 66, 66, 70, 70, 81, 81, 82, 82, 96, 96, 100, 100, 111, 111, 112, 112, 120, 120, 123, 123, 131, 131, 132, 132, 135, 135, 139, 139, 149, 149, 152, 152, 176, 176, 194, 194, 197, 197, 200, 200, 208, 208, 212, 212, 217, 217, 230, 230, 236, 236, 259, 259, 290, 290, 306, 306, 319, 319, 328, 328, 344, 344, 358, 358, 382, 382, 390, 390, 403, 403, 411, 411, 428, 428, 459, 459, 467, 467, 484, 484, 504, 504, 528, 528, 530, 530, 533, 533, 548, 548, 556, 556, 589, 589, 608, 608, 625, 625, 630, 630, 936, 936, 953, 953, 958, 958, 963, 963, 1035, 1035, 1048, 1048, 1097, 1097, 1107, 1107], "q = (1/2, 0, 1/2)": [30, 30, 51, 51, 65, 65, 72, 72, 81, 81, 83, 83, 100, 100, 104, 104, 113, 113, 116, 116, 117, 117, 118, 118, 126, 126, 130, 130, 132, 132, 148, 148, 148, 148, 153, 153, 176, 176, 192, 192, 192, 192, 202, 202, 209, 209, 216, 216, 216, 216, 227, 227, 244, 244, 254, 254, 291, 291, 308, 308, 318, 318, 325, 325, 344, 344, 359, 359, 383, 383, 388, 388, 403, 403, 414, 414, 429, 429, 452, 452, 459, 459, 484, 484, 516, 516, 526, 526, 528, 528, 530, 530, 554, 554, 554, 554, 589, 589, 607, 607, 625, 625, 629, 629, 936, 936, 953, 953, 960, 960, 962, 962, 1037, 1037, 1047, 1047, 1100, 1100, 1103, 1103], "q = (0, 1/2, 0)": [55, 55, 60, 60, 64, 64, 66, 66, 99, 99, 103, 103, 110, 110, 112, 112, 114, 114, 115, 115, 130, 130, 133, 133, 136, 136, 138, 138, 148, 148, 154, 154, 178, 178, 183, 183, 189, 189, 190, 190, 208, 208, 213, 213, 223, 223, 229, 229, 236, 236, 237, 237, 264, 264, 268, 268, 273, 273, 278, 278, 357, 357, 358, 358, 382, 382, 385, 385, 401, 401, 411, 411, 438, 438, 439, 439, 468, 468, 475, 475, 497, 497, 501, 501, 505, 505, 512, 512, 519, 519, 534, 534, 536, 536, 545, 545, 566, 566, 572, 572, 609, 609, 611, 611, 927, 927, 928, 928, 999, 999, 1011, 1011, 1046, 1046, 1051, 1051, 1079, 1079, 1081, 1081], "q = (1/2, 1/2, 0)": [58, 58, 58, 58, 64, 64, 64, 64, 100, 100, 100, 100, 110, 110, 110, 110, 113, 113, 113, 113, 134, 134, 134, 134, 135, 135, 135, 135, 154, 154, 154, 154, 179, 179, 179, 179, 188, 188, 188, 188, 213, 213, 213, 213, 226, 226, 226, 226, 235, 235, 235, 235, 268, 268, 268, 268, 274, 274, 274, 274, 358, 358, 358, 358, 382, 382, 382, 382, 407, 407, 407, 407, 438, 438, 438, 438, 471, 471, 471, 471, 499, 499, 499, 499, 508, 508, 508, 508, 527, 527, 527, 527, 541, 541, 541, 541, 570, 570, 570, 570, 610, 610, 610, 610, 928, 928, 928, 928, 1004, 1004, 1004, 1004, 1049, 1049, 1049, 1049, 1081, 1081, 1081, 1081], "q = (0, 1/2, 1/2)": [60, 60, 62, 62, 65, 65, 74, 74, 90, 90, 97, 97, 109, 109, 109, 109, 113, 113, 118, 118, 120, 120, 130, 130, 139, 139, 146, 146, 155, 155, 165, 165, 177, 177, 179, 179, 192, 192, 196, 196, 207, 207, 208, 208, 226, 226, 229, 229, 239, 239, 240, 240, 265, 265, 267, 267, 274, 274, 277, 277, 367, 367, 374, 374, 381, 381, 390, 390, 397, 397, 408, 408, 430, 430, 437, 437, 457, 457, 463, 463, 498, 498, 503, 503, 505, 505, 514, 514, 531, 531, 536, 536, 543, 543, 547, 547, 556, 556, 556, 556, 612, 612, 616, 616, 927, 927, 928, 928, 1003, 1003, 1014, 1014, 1025, 1025, 1038, 1038, 1091, 1091, 1095, 1095], "q = (1/2, 1/2, 1/2)": [60, 60, 60, 60, 69, 69, 69, 69, 94, 94, 94, 94, 109, 109, 109, 109, 113, 113, 113, 113, 124, 124, 124, 124, 144, 144, 144, 144, 159, 159, 159, 159, 180, 180, 180, 180, 194, 194, 194, 194, 209, 209, 209, 209, 227, 227, 227, 227, 239, 239, 239, 239, 266, 266, 266, 266, 275, 275, 275, 275, 370, 370, 370, 370, 383, 383, 383, 383, 405, 405, 405, 405, 433, 433, 433, 433, 460, 460, 460, 460, 500, 500, 500, 500, 509, 509, 509, 509, 536, 536, 536, 536, 543, 543, 543, 543, 557, 557, 557, 557, 614, 614, 614, 614, 928, 928, 928, 928, 1007, 1007, 1007, 1007, 1032, 1032, 1032, 1032, 1093, 1093, 1093, 1093]}, "dispersion_cm-1": {"(ζ, 0, 0)": {"ζ = 0": [0, 0, 0, 39, 57, 66, 71, 71, 73, 77, 78, 79, 82, 90, 91, 93, 105, 111, "…", 1069, 1071, 1073, 1127, 1128], "ζ = 1/4*": [13, 20, 32, 35, 56, 60, 69, 72, 74, 75, 78, 78, 87, 90, 92, "…", 1069, 1072, 1072, 1127, 1128], "ζ = 1/2": [25, 25, 39, 39, 58, 58, 65, 65, 75, 75, 77, 77, 91, 91, 98, 98, 100, 100, 114, 114, 121, 121, 127, 127, 134, 134, 139, 139, 143, 143, "…", 962, 962, 1018, 1018, 1068, 1068, 1072, 1072, 1128, 1128]}, "(0, ζ, 0)": {"ζ = 0": [0, 0, 0, 39, 57, 66, 71, 73, 77, 78, 79, 79, 90, 91, 93, 93, 105, "…", 1069, 1071, 1073, 1097, 1127], "ζ = 1/4*": [33, 36, 57, 65, 66, 70, 70, 72, 85, 94, 99, 103, 107, 110, 111, "…", 1064, 1072, 1073, 1091, 1107], "ζ = 1/2": [55, 55, 61, 61, 64, 64, 66, 66, 99, 99, 103, 103, 110, 110, 112, 112, 114, 114, 115, 115, 130, 130, 133, 133, 136, 136, 138, 138, 148, 148, "…", 1011, 1011, 1046, 1046, 1051, 1051, 1079, 1079, 1081, 1081]}, "(0, 0, ζ)": {"ζ = 0": [0, 0, 0, 39, 57, 66, 71, 71, 73, 77, 78, 80, 82, 90, 91, 93, 107, 111, "…", 1069, 1073, 1097, 1114, 1127], "ζ = 1/4*": [21, 29, 36, 58, 64, 66, 69, 69, 70, 74, 77, 81, 86, 98, 98, 100, "…", 1063, 1081, 1100, 1112, 1117], "ζ = 1/2": [30, 30, 54, 54, 66, 66, 70, 70, 81, 81, 82, 82, 96, 96, 100, 100, 111, 111, 112, 112, 120, 120, 123, 123, 131, 131, 132, 132, 135, 135, "…", 963, 963, 1035, 1035, 1048, 1048, 1097, 1097, 1107, 1107]}}, "density_of_states": {"bin_width_cm-1": 100, "percent_of_modes": [10, 24, 15, 9, 11, 13, 4, 0, 0, 6, 7, 1]}, "mean_frequency_cm-1": 390, "mean_frequency_by_element_cm-1": {"Bi": 114, "Zn": 179, "P": 633, "O": 466}, "debye_temperature_of_the_mean_frequency_K": 749, "widest_gap_cm-1": 289, "branch_groups": [{"branches": 104, "range_cm-1": [0, 636], "kinetic_energy_percent": {"O": 59, "Zn": 23, "Bi": 12}}, {"branches": 16, "range_cm-1": [925, 1128], "kinetic_energy_percent": {"O": 69, "P": 31}}], "zero_point_energy_meV_per_atom": 72.6, "vibrational_free_energy_meV_per_atom": {"50 K": 72, "100 K": 70, "200 K": 59, "298 K": 41, "600 K": -49, "1000 K": -223}, "vibrational_entropy_J_per_K_mol_atoms": {"50 K": 1.9, "100 K": 6.2, "200 K": 14.4, "298 K": 21.1, "600 K": 35.5, "1000 K": 47.5}, "isochoric_heat_capacity_J_per_K_mol_atoms": {"50 K": 3.9, "100 K": 8.8, "200 K": 15.0, "298 K": 18.4, "600 K": 22.6, "1000 K": 24.0}, "isochoric_specific_heat_at_298_K_J_per_g_K": 0.394, "mean_on_site_force_constant_N_per_m": {"Bi": 238, "Zn": 152, "P": 970, "O": 277}, "rms_displacement_along_one_axis_at_298_K_Å": {"Bi": 0.08, "Zn": 0.085, "P": 0.072, "O": 0.101}, "rms_displacement_along_one_axis_at_0_K_Å": {"Bi": 0.031, "Zn": 0.042, "P": 0.04, "O": 0.06}, "rms_displacement_by_axis_at_298_K_Å": {"Bi": {"a": 0.077, "b": 0.081, "c": 0.082}, "Zn": {"a": 0.091, "b": 0.086, "c": 0.076}, "P": {"a": 0.074, "b": 0.069, "c": 0.073}, "O": {"a": 0.107, "b": 0.1, "c": 0.095}}}, "ground_state": {"method": "r²SCAN", "program": "dft", "energy_above_hull_meV_per_atom": 11, "magnetic_order": "none"}, "notes_on_the_results": {"notes": ["The optical frequencies at Γ are without the shift of the longitudinal modes, which takes none above the highest.", "The zone's boundary is listed only where a wave doubles the cell. The softest mode there has 53% of its kinetic energy on Bi, 23% on Zn and 18% on O, and moves the atoms mostly along b.", "The remaining notes are on the crystal's structure and ground state.", "The ground state's band edges weren't searched for again with spin–orbit coupling, so its gap with that may be too wide.", "Without spin–orbit coupling, a wide gap in r²SCAN of an oxide of Bi is typically within about 10% of the measured edge of absorption."]}, "run_times": {"this_property": ["r²SCAN single point (40 atoms, 32 k-points): 61 s on 4 vCPUs (AMD EPYC).", "r²SCAN single point, 150 runs: from 18 s (40 atoms, 32 k-points) to 2.4 min (80 atoms, 16 k-points) on 16 vCPUs (AMD EPYC), summing to 2.4 h.", "r²SCAN DFPT permittivity and Born charges with their ground state (40 atoms, 24 k-points, further k-points of its own for the field's response): 59 s on 16 vCPUs (AMD EPYC).", "phonopy, phonon spectrum and thermal properties from given force constants (40 atoms): 10 s on 4 vCPUs (AMD EPYC).", "phonopy, phonon density of states from given force constants (40 atoms): 4 s on 4 vCPUs (AMD EPYC).", "phonopy, phonon dispersion from given force constants (40 atoms): 3 s on 4 vCPUs (AMD EPYC).", "Together these used 39 vCPU-hours."]}}